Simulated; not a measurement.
{"formula": "Mg6PtAg5", "space_group": "Cmmm", "property": "plasma frequency and Fermi velocity", "method": {"name": "r²SCAN", "program": "The DFT code and BoltzTraP2 26.3.1", "known_error": "In our tests on 28 metals, its plasma frequencies missed the measured ones by 13% in the median and were mostly too high, most of all in the magnets Fe and FeSn, at 1.7 and 2.6 times the measured."}, "notes": ["BoltzTraP2 interpolated the bands from 1134 irreducible k-points. The sums over the Fermi surface are at 300 K, without spin–orbit coupling. The plasma frequency is Drude's, unscreened. All electrons are taken to have one mean free path λ, which isn't calculated. Correlations that make electrons heavier are left out."], "values": {"plasma_frequency_eV": 7.25, "rms_fermi_velocity_1e5_m_per_s": 11.2, "resistivity_times_mean_free_path_1e-16_ohm_m2": 10.9, "lowest_plasma_frequency_eV": 6.95, "highest_plasma_frequency_eV": 7.52, "resistivity_times_mean_free_path_along_best_axis_1e-16_ohm_m2": 10.1, "resistivity_times_mean_free_path_along_worst_axis_1e-16_ohm_m2": 11.8}, "structure": {"cell": {"a": 4.618, "b": 13.899, "c": 6.565}, "sites": [["Mg", "4k", 0, 0, 0.2373], ["Mg", "8n", 0, 0.3393, 0.2446], ["Pt", "2b", 0.5, 0, 0], ["Ag", "2c", 0.5, 0, 0.5], ["Ag", "4i", 0, 0.171, 0], ["Ag", "4j", 0, 0.1691, 0.5]], "relaxed_in": "r²SCAN", "starting_structure": "a calculated one from the Alexandria database"}, "ground_state": {"method": "r²SCAN", "program": "dft", "energy_above_hull_meV_per_atom": 3, "magnetic_order": "none"}, "notes_on_the_results": {"notes": ["The plasma frequency is 7.52 eV along a, 7.27 along b and 6.95 along c, with a root mean square of 7.25. On their own k-mesh, these sums have 0.28 states per eV and atom at the Fermi level.", "The resistivity times λ is 10.1 × 10⁻¹⁶ Ω m² along a, 10.8 along b and 11.8 along c, with a harmonic mean of 10.9."]}, "run_times": {"this_property": ["r²SCAN single point with band energies, 8 runs (12 atoms, 192 k-points): from 9 s (bands at 72 k-points) to 25 s (bands at 320 k-points) on 16 vCPUs (AMD EPYC), summing to 2.4 min.", "BoltzTraP2, band interpolation and Boltzmann transport, 4 runs (12 atoms, 8 bands): from 10 s (72 irreducible k-points) to 19 s (430 irreducible k-points) on 4 vCPUs (AMD EPYC), summing to 58 s.", "Together these used 41 vCPU-minutes."]}}